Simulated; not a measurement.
{"formula": "Li2YbNb2O7", "space_group": "Imm2", "property": "plasma frequency and Fermi velocity", "method": {"name": "r²SCAN", "program": "The DFT code and BoltzTraP2 26.3.1", "known_error": "In our tests on 28 metals, its plasma frequencies missed the measured ones by 13% in the median and were mostly too high, most of all in the magnets Fe and FeSn, at 1.7 and 2.6 times the measured."}, "notes": ["BoltzTraP2 interpolated the bands from 1734 irreducible k-points. The sums over the Fermi surface are at 300 K, without spin–orbit coupling. The plasma frequency is Drude's, unscreened. All electrons are taken to have one mean free path λ, which isn't calculated. Correlations that make electrons heavier are left out.", "These are the figures of the magnetic order that is given, and can change much with that order.", "The remaining notes are on the crystal's structure and ground state.", "r²SCAN binds trivalent Yb too weakly, by about 0.6 eV for each Yb atom beyond its usual error, and divalent YbCl₂ by 0.4, in our tests against measurement. It also puts Yb's filled 4f levels too high, which narrows the gap of a compound of divalent Yb or closes it.", "Without a U, r²SCAN can turn an insulating oxide or halide with moments into a metal.", "r²SCAN can give a metal moments that are too large, or that the real one lacks, and can choose the wrong order."], "caution": "Some of these results are doubtful; see the notes after them.", "structure": {"cell": {"a": 3.925, "b": 18.039, "c": 3.965}, "sites": [["Li", "4d", 0, 0.2534, 0], ["Yb", "2a", 0, 0, 0.4178], ["Nb", "4d", 0, 0.386, 0.4804], ["O", "2b", 0, 0.5, 0.5401], ["O", "4d", 0, 0.098, -0.0077], ["O", "4d", 0, 0.2822, 0.5043], ["O", "4d", 0, 0.398, -0.0027]], "relaxed_in": "r²SCAN", "starting_structure": "a calculated one from the Alexandria database"}, "values": {"plasma_frequency_eV": 1.75, "rms_fermi_velocity_1e5_m_per_s": 1.44, "resistivity_times_mean_free_path_1e-16_ohm_m2": 59.4, "lowest_plasma_frequency_eV": 0.02, "highest_plasma_frequency_eV": 2.21, "resistivity_times_mean_free_path_along_best_axis_1e-16_ohm_m2": 38.9, "resistivity_times_mean_free_path_along_worst_axis_1e-16_ohm_m2": null, "spin_polarisation_of_current_percent": 19}, "ground_state": {"method": "r²SCAN", "program": "dft", "energy_above_hull_meV_per_atom": 52, "magnetic_order": "ferromagnetic", "kind_of_order_is_decided_in_this_method": false}, "notes_on_the_results": {"notes": ["The plasma frequency is 2.21 eV along c, 2.06 along a and 0.02 along b, with a root mean square of 1.75.", "The resistivity times λ is 38.9 × 10⁻¹⁶ Ω m² along c, 40.4 along a and over 100000 along b, with a harmonic mean of 59.4. A product of over 999 isn't given as a value, since it is only rough, and the k-mesh's noise can make it far too low.", "The mean plasma frequency is 1.34 eV for the majority spin and 1.11 eV for the minority spin, which add in squares. In these sums the two spins have 0.03 and 0.63 states per eV and atom, with root-mean-square velocities of 5.32 and 0.94 × 10⁵ m/s. With one relaxation time, the current's spin polarisation is 19%, in favour of the majority spin.", "A plasma frequency under 0.2 eV may be mostly the k-mesh's noise.", "The remaining notes are on the crystal's structure and ground state.", "The magnetic order is undecided, since the lowest states are too close to rank with confidence.", "Spin–orbit coupling takes the ground state's density of states at the Fermi level from 0.45 to 0.64 per eV per atom. So large a change may come from a sharp peak, and is then unreliable.", "Spin–orbit coupling takes the ground state's largest spin moment from 0.30 to 0.19 μB."]}, "run_times": {"this_property": ["r²SCAN single point with band energies, 8 runs (12 atoms, 640 k-points, spin-polarised): from 30 s (bands at 103 k-points) to 1.7 min (bands at 711 k-points) on 16 vCPUs (Intel Xeon), summing to 8.1 min.", "BoltzTraP2, band interpolation and Boltzmann transport, 4 runs (12 atoms, 8 bands): from 4 s (103 irreducible k-points) to 15 s (1,734 irreducible k-points) on 4 vCPUs (AMD EPYC), summing to 28 s.", "Together these used 2.2 vCPU-hours."]}}